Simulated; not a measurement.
{"formula": "C12H22CdCl2N4S2", "space_group": "P-1", "property": "band gap", "method": {"name": "HSE06, without phonons or spin–orbit coupling, but for the values that name the coupling", "program": "dft"}, "notes": ["Coordinates of k are in the reciprocal axes of the conventional cell."], "values": {"band_gap_eV": 5.0, "gap_type": "indirect", "valence_top_at": "Γ", "conduction_bottom_at": "zone-boundary point k = (0.5, 0.5, 0.5)", "least_direct_gap_eV": 5.04, "least_direct_gap_at": "zone-boundary point k = (0, 0, 0.5)", "band_gap_with_spin_orbit_eV": 5.0}, "structure": {"cell": {"a": 5.818, "b": 8.877, "c": 9.074, "alpha": 76.7, "beta": 77.91, "gamma": 88.85}, "sites": [["N", "2i", 0.2577, 0.9516, 0.1688], ["N", "2i", 0.2606, 0.2644, 0.2323], ["H", "2i", 0.0648, 0.5055, 0.748], ["H", "2i", 0.0404, 0.2322, 0.6152], ["H", "2i", 0.1228, 0.7426, 0.5308], ["H", "2i", 0.1098, 0.2337, 0.2004], ["H", "2i", 0.1454, 0.6398, 0.2377], ["H", "2i", 0.2071, 0.078, 0.4247], ["H", "2i", 0.2651, 0.4814, 0.4761], ["H", "2i", 0.2928, 0.4697, 0.0609], ["H", "2i", 0.4113, 0.2226, 0.427], ["H", "2i", 0.4012, 0.2145, 0.1737], ["H", "2i", 0.4693, 0.4626, 0.2], ["Cd", "1a", 0, 0, 0], ["C", "2i", 0.048, 0.2828, 0.4931], ["C", "2i", 0.0929, 0.4584, 0.4518], ["C", "2i", 0.1061, 0.5158, 0.2778], ["C", "2i", 0.2402, 0.2026, 0.4018], ["C", "2i", 0.295, 0.436, 0.1839], ["C", "2i", 0.4297, 0.8801, 0.173], ["S", "2i", 0.3372, 0.2235, 0.8177], ["Cl", "2i", 0.2029, 0.7848, 0.8725]], "relaxed_in": "r²SCAN+rVV10", "starting_structure": "a measured one from the Crystallography Open Database"}, "ground_state": {"method": "r²SCAN+rVV10", "program": "dft", "energy_above_hull_meV_per_atom": 141, "band_gap_eV": 4.2, "magnetic_order": "none"}, "notes_on_the_results": {"notes": ["Spin–orbit coupling doesn't change the gap in r²SCAN on this structure, and so is taken not to change HSE06's."], "on_the_method": {"known_error": "In our tests on crystals other than halides to which it gave 4 to 6 eV, HSE06 missed 14 measured band gaps by 0.4 eV on average, nearly always too narrow, and 28 edges of absorption by as much, either way."}}, "run_times": {"this_property": ["HSE06 single point with band energies (43 atoms, 18 k-points, bands at 6 k-points): 36 s on 16 vCPUs (AMD EPYC).", "r²SCAN single point, 2 runs (43 atoms): 7 s (24 k-points) and 19 s (96 k-points) on 16 vCPUs (AMD EPYC).", "r²SCAN single point with band energies, 2 runs (43 atoms, 24 k-points): 11 s (bands at 30 k-points) and 14 s (bands at 68 k-points) on 16 vCPUs (AMD EPYC).", "r²SCAN+SOC single point with band energies (43 atoms, 24 k-points, with a search for the band edges over many further k-points): 28 s on 16 vCPUs (AMD EPYC).", "Together these used 31 vCPU-minutes.", "Of these, the runs added for a study of the band edges with spin–orbit coupling (methods run: r²SCAN, r²SCAN+SOC) used 21 vCPU-minutes.", "A calculation may also rest on runs that weren't added for it."]}}